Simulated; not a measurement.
{"formula": "CaFeTeO6", "space_group": "P312", "property": "band gap and magnetic moments under pressure", "method": {"name": "r²SCAN+U (U = 2.5 eV on Fe), from cells of slightly less and more volume with the shape and atoms relaxed, at 0 K", "program": "dft", "known_error": "In our tests of r²SCAN on nine mostly stiff crystals without moments, the gap's dE/d ln V was on average 1.0 eV from the measured one and its dE/dP 7 meV per GPa, though a soft crystal's error per GPa can be many times that, and those tests say nothing of a magnet's slopes."}, "notes": ["The slopes leave out spin–orbit coupling, which can change them.", "The remaining notes are on the crystal's structure and ground state.", "In our tests on oxides, the gap in r²SCAN with a U missed measured ones by 0.5 eV on average, and was about as often too wide as too narrow.", "r²SCAN+U can choose the wrong magnetic order, or give one to a crystal that really has none."], "caution": "Some of these results are doubtful; see the notes after them.", "structure": {"cell": {"a": 5.108, "c": 5.048}, "sites": [["Ca", "1a", 0, 0, 0], ["Fe", "1d", "1/3", "2/3", 0.5], ["Te", "1f", "2/3", "1/3", 0.5], ["O", "6l", 0.3739, 0.0032, 0.7125]], "relaxed_in": "r²SCAN+U (U = 2.5 eV on Fe)", "starting_structure": "a calculated one, made by putting other elements into a structure from the Materials Project or the Crystallography Open Database and relaxing it with the learned potential PET-OMat"}, "values": {"gap_slope_with_pressure_meV_per_GPa": -0.2, "gap_slope_with_log_volume_eV": 0.02, "least_direct_gap_slope_with_log_volume_eV": -0.17, "log_moment_slope_with_log_volume": 0.15, "hydrostatic_bulk_modulus_GPa": 97.6}, "ground_state": {"method": "r²SCAN+U", "program": "dft", "energy_above_hull_meV_per_atom": 33, "band_gap_eV": 0.49, "band_gap_with_spin_orbit_eV": 0.49, "magnetic_order": "ferromagnetic", "kind_of_order_is_decided_in_this_method": false}, "notes_on_the_results": {"notes": ["With 2% less and more volume (steps of 0.02 in ln V), and the shape and atoms relaxed, in the same magnetic order, the pressure changes by +2.05 and −1.86 GPa, which is a bulk modulus of 97.6 GPa. Each 1% of volume changes a by 0.18% and c by 0.64%.", "The r²SCAN+U gap changes by −1 meV when squeezed and by 0 meV when stretched, so dE/d ln V is 0.02 eV and dE/dP is −0.2 meV per GPa.", "The least direct gap changes by +3 meV when squeezed and by −4 meV when stretched, so its dE/d ln V is −0.17 eV and its dE/dP is 1.8 meV per GPa.", "The integral of the spin density's size, which is 0.49 μB per atom, changes by −0.30% when squeezed and by +0.30% when stretched, so d ln m/d ln V is 0.15. The net moment doesn't change.", "A slope of under 1 eV in the volume is within the method's error, so even its sign is unsure.", "The remaining notes are on the crystal's structure and ground state.", "The magnetic order is undecided, since the lowest states are too close to rank with confidence.", "A distortion to a lower symmetry strains the crystal by up to 2.7% and shifts atoms by up to 0.07 Å, which is averaged out in the structure that is given."]}, "run_times": {"this_property": ["r²SCAN+U relaxation in a fixed cell, 7 runs (9 atoms, 360 k-points, spin-polarised): from 21 s (1 step) to 61 s (6 steps) on 16 vCPUs (AMD EPYC), summing to 4.5 min.", "r²SCAN+U single point with band energies, 3 runs (9 atoms, 360 k-points, spin-polarised): from 19 s (bands at 77 k-points) to 19 s (bands at 76 k-points) on 16 vCPUs (AMD EPYC), summing to 57 s.", "Together these used 87 vCPU-minutes."]}}